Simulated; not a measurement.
{"material": "amorphous Hf₈₀Sc₁₄Y₆ oxide", "family": "amorphous high-κ oxides", "design": {"base": "Hf", "second": "Y", "second_percent": 6, "third": "Sc", "third_percent": 14, "fourth": null, "fourth_percent": 0, "nitrogen": 0}, "nominal_atomic_percent": {"Hf": 27.59, "O": 65.52, "Sc": 4.83, "Y": 2.07}, "method": "The learned potential PET-MAD-S 1.6 cooled 6 melts of about 100 atoms (starting temperature 4100 to 4500 K) at 91 to 290 K/ps, with its pressure corrected to DFT's, to 45% of their starting temperature, and then to 300 K in a few ps. r²SCAN+rVV10 then relaxed each glass's atoms and volume at 0 K. Springs kept the hot anions from pairing. So fast a quench leaves more disorder than a real glass has, and the composition may really crystallise or unmix. VASP then calculated the cells in r²SCAN+rVV10 at one k-point, without spin. A cell counts as relaxed if no force is over 0.15 eV/Å. A learned potential proposes how the ions follow a strain or a field, and directions in which it slides are pinned. That can leave one cell's modulus a fifth too high. The moduli are Voigt's averages, an upper bound. Neighbours are counted within 1.32 times the cation's usual distance to its three nearest anions, and their means are over the cations. The mean bond length averages each kind of bond's median. The formation energy is from the elements' crystals and molecules, whose runs had their own cutoff and k-meshes, with no correction. The electrons' responses are plain r²SCAN's. The spectrum is of independent electrons on a finer mesh, with the empty bands raised by HSE06's shift. Tauc's line is fitted where α is 30,000 to 200,000 per cm, and no gap is given where it ends well below the cells' lowest transitions. The index is at 633 nm, from ε∞ in a finite field, with that spectrum's dispersion.", "check_against_measurements": {"summary": "Against measurements on dense films and bulk glasses of oxides and oxynitrides, this method's mean error, and its root-mean-square error in a change, were: density 1% low and 5% (45 cases); Young's modulus 18% low and 21% (29 cases); index 1% high and 3% (34 cases); dielectric constant κ 3% low and 37% (76 cases); Tauc gap 13% low and 23% (31 cases, and 1 with no value). Over amorphous materials of all sorts, they were 1% high and 2% for 50 bond lengths, and 1% high and 13% for 53 coordination numbers. No formation energy or thermal conductivity was compared.", "properties": {"density": {"bar": "met", "least_change_taken_as_resolved": "12%"}, "Young's modulus": {"bar": "missed, with an error in a change of 21% (23% among films), against a bar of 11% and 64% for predicting no change", "least_change_taken_as_resolved": "26%"}, "refractive index": {"bar": "missed, with an error in a change of 4.1% among films, against a bar of 3.5% and 19% for predicting no change", "least_change_taken_as_resolved": "7%"}, "dielectric constant κ": {"bar": "missed, with an error in a change of 37% (45% among films), against a bar of 15% and 90% for predicting no change", "least_change_taken_as_resolved": "57%"}, "Tauc gap": {"bar": "missed, with an error in a change of 23%, against a bar of 9% and 39% for predicting no change", "least_change_taken_as_resolved": "26%"}, "mean bond length": {"bar": "missed, with an error in a change of 2.7% among films, against a bar of 2% and 22% for predicting no change", "least_change_taken_as_resolved": "4%"}, "mean coordination number": {"bar": "missed, with an error in a change of 13% (15% among films), against a bar of 10% and 69% for predicting no change", "least_change_taken_as_resolved": "17%"}}}, "density_g_per_cm3": {"mean": 8.563, "standard_error": 0.111, "cells": 6}, "youngs_modulus_gpa": {"mean": 142.389, "standard_error": 7.544, "cells": 6}, "refractive_index": {"mean": 2.091, "standard_error": 0.016, "cells": 4}, "static_dielectric_constant": {"mean": 19.568, "standard_error": 0.684, "cells": 4}, "tauc_gap_ev": {"mean": 5.398, "standard_error": 0.043, "cells": 4}, "mean_coordination": {"mean": 6.372, "standard_error": 0.08, "cells": 6}, "mean_bond_length_angstrom": {"mean": 2.121, "standard_error": 0.004, "cells": 6}, "formation_energy_ev_per_atom": {"mean": -3.749, "standard_error": 0.009, "cells": 6}, "reuss_lower_bound_on_youngs_modulus_gpa": 114.14, "neighbours": {"Hf": {"O": {"number": 6.412, "median_distance_angstrom": 2.109}}, "O": {"Hf": {"number": 2.692, "median_distance_angstrom": 2.109}, "Sc": {"number": 0.433, "median_distance_angstrom": 2.087}, "Y": {"number": 0.232, "median_distance_angstrom": 2.317}}, "Sc": {"O": {"number": 5.862, "median_distance_angstrom": 2.087}}, "Y": {"O": {"number": 7.0, "median_distance_angstrom": 2.317}}}, "spectrum": {"note": "Near and below the gap it includes the defect states that so fast a quench leaves.", "photon_energy_ev": [4.4, 4.9, 5.4, 5.9, 6.4, 6.9, 7.4, 7.9, 8.4], "epsilon_2": [0.0, 0.0, 0.025, 0.348, 1.237, 2.635, 4.028, 5.024, 5.52]}, "notes_on_the_results": {"remarks": ["2 of the 6 melts showed Bragg peaks at first, and ended amorphous only when cooled again, faster.", "HSE06's highest filled and lowest empty levels at Γ, which may be a defect's, lie 5.18, 5.32, 5.28, 5.20 eV apart in the cells. It puts the six levels on each side of the gap 1.13 eV further apart, on average, than r²SCAN does.", "Tauc's line is fitted to the cells' mean r²SCAN spectrum of independent electrons, raised by that much, where α is 30,000 to 200,000 cm⁻¹. α first reaches 10,000 cm⁻¹ at 5.65 eV and 100,000 cm⁻¹ at 6.25 eV.", "The cells' own indices are 2.088, 2.137, 2.077, 2.062, and those cells' mean density is 8.595 g/cm³."]}, "run_times": ["melt and quench on the learned potential PET-MAD-S 1.6 (with VASP's single points, to correct its pressure), 6 runs (99 to 101 atoms): 6,806 to 11,150 s each on 4 vCPUs (AMD EPYC).", "r²SCAN+rVV10 relaxation in VASP, 6 runs (99 to 101 atoms): 392 to 2,817 s each on 16 vCPUs (AMD EPYC, Intel Xeon).", "r²SCAN response to a field in VASP, 4 runs (99 to 101 atoms): 1,156 to 2,611 s each on 16 vCPUs (AMD EPYC, Intel Xeon).", "r²SCAN+rVV10 force constants in VASP, 4 runs (99 to 101 atoms): 679 to 839 s each on 16 vCPUs (AMD EPYC, Intel Xeon).", "r²SCAN+rVV10 elastic constants in VASP, 6 runs (99 to 101 atoms): 1,111 to 3,958 s each on 16 vCPUs (AMD EPYC, Intel Xeon).", "HSE06 levels in VASP, 4 runs (99 to 101 atoms): 263 to 504 s each on 16 vCPUs (AMD EPYC).", "r²SCAN optical spectrum in VASP, 4 runs (99 to 101 atoms): 639 to 1,094 s each on 16 vCPUs (AMD EPYC)."]}